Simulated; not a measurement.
{"formula": "LaYIr", "space_group": "C2/m", "property": "orbital make-up of the electronic states", "method": {"name": "r²SCAN, with Löwdin's projections of the states", "program": "our DFT code", "known_error": "In our tests on 61 crystals, our DFT code and VASP agreed within 0.05 eV on a centre and 1 point on a share nine times in ten, but another choice of orbitals often changes a share by 10 to 60% of itself, and typically moves a centre by 0.1 eV, or by 0.3 for an early metal's d and 0.7 for a metal's p."}, "notes": ["Our DFT code projects the states on free atoms' orbitals, made orthogonal by Löwdin's method, and our own script averages over energy, so counts and shares are approximate.", "A shell's centre is the mean energy of the middle 80% of its filled states, over all its element's atoms, and its marks are the means around their 10% and 90% points. Its count includes its share of the bonds, so a formally empty shell has one too.", "Energies are from the Fermi level, and states are counted down to −12 eV, or −17 for La 5d and Y 4d. A shell may have gaps between its marks, so its centre is a mean and needn't be a level. Weight in a distant band can pull a mark far out, and the centre too.", "Densities of states are of both spins, and are converged to about 5%, except beside narrow peaks and in dips. Those at the Fermi level are averaged over about 0.1 eV, so beside a steep edge they take in its tail.", "The rest of the states lies in shells that aren't named, such as most elements' outer s, or in no orbital, as between the atoms. Most metals' empty p shells aren't projected on, so their neighbours' counts and shares take in part of that weight.", "The d shells of La and Y are wide enough to take in part of the neighbours' states, so their weight in the filled states and at the Fermi level can be too high.", "The f shell of La is empty in the free atom, so its count is mixed in from other states, and its weight in the filled states and at the Fermi level depends much on the projection.", "These states are calculated without spin–orbit coupling, which would split Ir 5d."], "values": {"filled_shells": {"La 5d": {"electrons_per_atom": 2.3, "centre_eV": -1.92, "lower_mark_eV": -3.7, "upper_mark_eV": -0.2}, "La 4f": {"electrons_per_atom": 0.2, "centre_eV": -2.31, "lower_mark_eV": -3.2, "upper_mark_eV": -0.4}, "Y 4d": {"electrons_per_atom": 2.1, "centre_eV": -2.14, "lower_mark_eV": -3.6, "upper_mark_eV": -0.3}, "Ir 5d": {"electrons_per_atom": 8.0, "centre_eV": -2.69, "lower_mark_eV": -3.2, "upper_mark_eV": -2.1}}, "states_at_the_fermi_level_per_eV_per_atom": 1.05, "mean_states_per_eV_per_atom_in_ranges_from_the_fermi_level": {"−1.5 to 0 eV": 0.63, "−0.3 to 0 eV": 0.86, "0 to 0.3 eV": 1.03, "0 to 1.5 eV": 0.82}, "shares_at_the_fermi_level_percent": {"La 5d": 43, "Y 4d": 27, "Ir 5d": 10, "La 4f": 2, "the rest": 18}, "states_at_the_fermi_level_per_eV_per_atom_of_its_element": {"La 5d": 1.34, "La 4f": 0.075, "Y 4d": 0.85, "Ir 5d": 0.31}}, "structure": {"cell": {"a": 6.846, "b": 6.839, "c": 6.902, "beta": 93.76}, "sites": [["La", "4i", 0.2435, 0, 0.3886], ["Y", "4g", 0, 0.2546, 0], ["Ir", "4i", 0.2177, 0, 0.7679]], "relaxed_in": "r²SCAN", "starting_structure": "a calculated one from the Alexandria database"}, "ground_state": {"method": "r²SCAN", "program": "our DFT code", "energy_above_hull_meV_per_atom": 45, "magnetic_order": "none"}, "notes_on_the_results": {"notes": ["Within 1.5 eV of the Fermi level the density of states, per eV and atom and averaged over about 0.1 eV, is highest (1.11) at the upper end of that range. Within 1.5 eV of the Fermi level it is lowest (0.27) at the lower end of that range."]}, "run_times": {"this_property": ["Our DFT code, r²SCAN single point with density of states (6 atoms, 320 k-points, 1,960-point k-mesh for the density of states): 31 s on 16 vCPUs (AMD EPYC)."]}}